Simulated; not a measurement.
{"subject": "Diffusion of one Cu adatom on Al(111) with Pd in a quarter of its top layer", "series": ["Adatoms on Al(111) with Pd in a quarter of its top layer, in which the adatom changes", "Cu adatoms on Al(111), with a solute in a quarter of its top layer, in which the solute changes"], "substrate": "The cell has Al₆₀Pd₄ and one adatom, in 11.28 × 11.28 Å at 60°, and is 22.4 Å high. It was cut from the fcc crystal (a = 3.990 Å in r²SCAN+rVV10), with close-packed rows along x, and its lowest 32 atoms are held. The added element's arrangement is a chosen model, p(2×2), and wasn't compared with others, such as mixed, clustered or misfitted ones. The clean slab was relaxed in each semilocal method, also from one random shake, which found nothing lower by over 0.02 eV. No other reconstruction was tried, whatever the real face does.", "method": {"r²SCAN+rVV10": "Plane-wave PAW in the DFT code, with a cutoff of 450 eV (the middle of a smooth one), 3 × 3 k-points centred on Γ, Gaussian smearing of 0.15 eV extrapolated to zero, and a dipole correction. Sites and saddles were run without spin, unless a test of each found a lower magnetic state. Each site and saddle is converged to 0.03 eV/Å on DFT's own forces, and each saddle's DFT curvature along its path is negative or nearly zero, unless a doubt says otherwise. Forces had an SCF tolerance of 1e-6 eV an atom, which is looser than the default. Each energy had the default, and the program's search for lower electronic states.", "PBEsol": "Converged in the same way at its own lattice constant (+0.6%), with a cutoff of 420 eV. r²SCAN+rVV10's points didn't give its barriers, so it had a search of its own, from those paths.", "RPBE": "Converged in the same way at its own lattice constant (+1.9%), with a cutoff of 420 eV. r²SCAN+rVV10's points didn't give its barriers, so it had a search of its own, from those paths.", "search": "The learned potential PET-MAD-S v1.6.0, corrected to this case's 30 r²SCAN+rVV10 points, proposed the structures. From 9 unlike places it found 4 sites and traced 13 paths between sites, and 3 exchanges with one surface atom, of which DFT followed the lowest if it came within about 0.6 eV of the hops. Every energy here is DFT's, but which sites a saddle joins, and the stability of each point in other directions, rest on that corrected potential.", "left_out": "The energies have no zero-point or thermal part, and no spin–orbit coupling. The cell is neutral, and the surface has no defects but those named."}, "known_errors": ["No measurement on a strained, capped, alloyed or partly covered metal was compared. Against 87 measured barriers on flat faces, mostly of metals, r²SCAN+rVV10's median error is 26% (0.08 eV), more often too high than too low, which misses our mark of 20%. Between cases that share an adatom or a substrate and differ by over 0.1 eV, it has the right order in 169 of 186 pairs, with a mean error of 47% of the mean difference. The measurements have errors too, and those of different laboratories sometimes differ severalfold. On the 67 that all three have, the median errors are 25% in r²SCAN+rVV10, 26% in PBEsol and 19% in RPBE.", "Against 26 measured adsorption energies of metal atoms, nearly all on metals, r²SCAN+rVV10's median error is 26% (0.53 eV; always guessing the measured median gives 15%), and it binds too strongly in 21. That misses our mark of 10%.", "A harder search from other starts, begun on another potential, was made for 24 random cases of this sort. It changed none of 31 barriers by over 0.03 eV, and 2 more had a value in only one of the searches. Rearranged structures are only met by chance, and it met one over 0.1 eV below the usual search's lowest in 1 of those cases. In one its lowest site was 1.6 eV (20%) higher.", "In 15 random cases on flat metals, two more layers with a finer k-mesh and more vacuum changed barriers by a mean of 0.01 eV (2% of their mean size) and at most 0.03 eV, and adsorption energies by a mean of 0.04 eV (1% or less of their mean size) and at most 0.14 eV. In 1 case the larger cell gave no barrier. In one more the two cells' lowest sites were unlike structures, 2.8 eV apart.", "In 11 random cases on flat metals, a wider cell changed barriers by a mean of 0.01 eV (3% of their mean size) and at most 0.07 eV, and adsorption energies by a mean of 0.04 eV (1% of their mean size) and at most 0.11 eV. In one more the two cells' lowest sites were unlike structures, 1.1 eV apart."], "meanings": "An adsorption energy is from the clean slab and the free atom, and is negative where the atom binds. A barrier for hopping is the highest saddle on the lowest route that was found from the adatom's lowest site to a copy of it, less that site's energy. A structure counts as rearranged, and not as a site, if an atom of the slab has left its place, or if the adatom lies over 2 Å below where it would touch the slab from above (by covalent radii). In an exchange the adatom takes a surface atom's place, and that atom becomes the adatom. Its barrier also counts from the lowest site.", "doubts": ["Some of these results are doubtful; see the notes after them."], "energies_eV": {"barrier for hopping, in the easiest direction": {"r²SCAN+rVV10": 0.485, "PBEsol": 0.817, "RPBE": 0.415}, "barrier for exchange with a surface atom": {"r²SCAN+rVV10": 0.37, "RPBE": 0.213}, "adsorption energy": {"r²SCAN+rVV10": -3.293, "PBEsol": -3.725, "RPBE": -2.624}, "adsorption energy in the rearranged structure": {"r²SCAN+rVV10": -3.608}}, "not_found": ["PBEsol has no barrier for exchange with a surface atom, as it didn't converge on a saddle at the top of the path."], "agreement_between_methods": ["The barrier for hopping spans 0.402 eV among these 3 methods, or 70% of their mean size.", "The adsorption energy spans 1.101 eV among these 3 methods, or 34% of their mean size.", "Of the easiest hop and exchange, exchange is lower in r²SCAN+rVV10 and RPBE.", "They agree on the sign of each energy that more than one of them gives."], "rates_per_second": {"about": "At 25, 100, 250 and 400 °C, for crossing one copy of that saddle from the site that its barrier counts from, by transition-state theory with no tunnelling or recrossing. Every method takes r²SCAN+rVV10's prefactors, which treat the adatom alone, on a held slab, as a quantum harmonic oscillator. The prefactors haven't been checked against measurements, and an error of 0.1 eV in a barrier changes a rate 49-fold at 25 °C and 5.6-fold at 400 °C.", "hopping, in the easiest direction": {"prefactor": "4.9e12, 4.8e12, 4.8e12, 4.8e12 (from vibrations of 3.4, 4.6 and 6.4 THz at the site, and 4.3 and 5.0 THz across the saddle)", "r²SCAN+rVV10": "3.1e4, 1.4e6, 1.0e8, 1.1e9", "PBEsol": "7.6e-2, 4.5e1, 6.4e4, 3.6e6", "RPBE": "4.7e5, 1.2e7, 4.8e8, 3.7e9", "fastest_over_slowest": "6.2e6, 2.7e5, 7.5e3, 1.0e3"}, "exchange with a surface atom": {"prefactor": "4.9e12, 4.8e12, 4.8e12, 4.8e12 (assumed to be that for hopping in the easiest direction, so these rates may be tenfold off or more)", "r²SCAN+rVV10": "2.7e6, 4.9e7, 1.3e9, 8.1e9", "RPBE": "1.2e9, 6.4e9, 4.2e10, 1.2e11", "fastest_over_slowest": "4.5e2, 1.3e2, 33, 15"}}, "routes_in_r²SCAN+rVV10": {"barrier for hopping, in the easiest direction": "Routes of this height span the whole plane. On the corrected potential one of them has 3 moves, of 1.8, 2.5 and 2.5 Å, and advances by (5.6, 0.0) Å.", "barrier for exchange with a surface atom": "On the corrected potential the Al atom that is pushed out ends 3.4 Å from where the adatom was."}, "sites_and_saddles_in_r²SCAN+rVV10": {"lowest site": {"nearest_neighbours_A": "1 Al at 2.33, 1 Al at 2.36, 1 Pd at 2.46, 1 Al at 2.59, 1 Al at 2.69, 1 Al at 2.70", "height_over_the_clean_slab's_outermost_atom_A": 0.71, "most_displaced_atom_of_the_slab": "Pd, by 1.14 Å, with its neighbours 1 Al at 2.42, 1 Al at 2.43, 1 Cu at 2.46, 1 Al at 2.46, 1 Al at 2.47, 1 Al at 2.70, 1 Al at 2.73, 1 Al at 2.74 Å", "adatom's_Hirshfeld_moment_muB": 0.0, "change_in_the_work_function_eV": 0.03, "atoms_around_the_adatom_A": "Cu 0.00 0.00 0.00; Al -0.74 -2.16 -0.47; Al -2.26 0.50 -0.44; Pd 1.88 1.04 -1.19; Al -0.32 2.50 -0.60; Al -0.47 -0.24 -2.64; Al 2.05 -1.63 -0.65; Al 2.33 -0.38 -3.12; Al 0.85 2.25 -3.09; Al -3.48 -2.08 -0.71; Al 0.85 -2.70 -3.00; Al -1.93 2.13 -2.96; Al 2.50 3.29 -0.44; Al 4.12 0.65 -0.38"}, "saddle of the hop": {"energy_over_the_lowest_site_eV": 0.485, "place": "0.2 Å from a bridge", "nearest_neighbours_A": "2 Al at 2.32, 1 Pd at 2.84", "height_over_the_clean_slab's_outermost_atom_A": 1.64, "most_displaced_atom_of_the_slab": "Al, by 0.19 Å", "adatom's_Hirshfeld_moment_muB": 0.0, "change_in_the_work_function_eV": -0.08, "adatom's_rough_share_of_the_motion_along_the_path": 0.82, "atoms_around_the_adatom_A": "Cu 0.00 0.00 0.00; Al -1.01 1.28 -1.66; Al 0.60 -1.51 -1.66; Pd 1.93 1.11 -1.77; Al -2.21 -1.28 -1.48; Al 0.51 0.29 -3.83; Al 0.52 3.60 -1.63; Al 3.37 -1.35 -1.63"}, "saddle of the exchange": {"energy_over_the_lowest_site_eV": 0.37, "nearest_neighbours_A": "1 Al at 2.30, 1 Al at 2.45, 1 Pd at 2.46, 1 Al at 2.51, 1 Al at 2.73", "height_over_the_clean_slab's_outermost_atom_A": 0.67, "most_displaced_atom_of_the_slab": "Al, by 1.63 Å, with its neighbours 1 Cu at 2.30, 1 Pd at 2.46, 1 Al at 2.63 Å", "adatom's_Hirshfeld_moment_muB": 0.0, "change_in_the_work_function_eV": 0.05, "adatom's_rough_share_of_the_motion_along_the_path": 0.5, "atoms_around_the_adatom_A": "Cu 0.00 0.00 0.00; Al -1.40 -1.78 0.38; Al -1.98 1.34 -0.53; Pd 1.50 1.68 -0.98; Al 2.23 -0.96 -0.64; Al -0.35 0.52 -2.66; Al 0.93 -3.41 -0.66; Al 0.99 -1.88 -2.98; Al -1.81 -1.88 -2.69; Al -0.38 3.72 -0.68; Al -3.67 -0.89 -0.59; Al 2.50 0.51 -2.98"}, "end of the exchange": {"nearest_neighbours_A": "1 Al at 2.43, 1 Al at 2.47, 1 Al at 2.51, 2 Al at 2.56, 1 Pd at 2.65, 1 Al at 2.66, 1 Al at 2.67", "height_over_the_clean_slab's_outermost_atom_A": -0.25, "most_displaced_atom_of_the_slab": "Al, by 2.00 Å, with its neighbours 1 Cu at 2.43, 1 Pd at 2.48, 1 Al at 2.56 Å", "place": "in the place of the atom that it pushed out", "adatom's_Hirshfeld_moment_muB": 0.0, "change_in_the_work_function_eV": 0.05, "atoms_around_the_adatom_A": "Cu 0.00 0.00 0.00; Al -1.59 -1.23 1.37; Al 2.44 -0.19 0.26; Al -0.29 1.42 -2.05; Al 1.07 -1.03 -2.09; Al -1.73 -1.06 -1.56; Pd 1.22 2.35 -0.02; Al 0.88 -2.50 0.28; Al -1.54 2.16 0.28; Al 2.57 1.37 -2.04; Al -3.58 0.14 0.53; Pd -1.61 -3.32 0.05; Al -3.06 1.39 -2.02; Al -0.24 -3.51 -2.08"}, "other site 1": {"energy_over_the_lowest_site_eV": 0.304, "place": "an fcc hollow (above no atom of the second layer)", "nearest_neighbours_A": "3 Al at 2.39", "height_over_the_clean_slab's_outermost_atom_A": 1.76, "most_displaced_atom_of_the_slab": "Al, by 0.09 Å", "adatom's_Hirshfeld_moment_muB": 0.0, "change_in_the_work_function_eV": -0.09, "atoms_around_the_adatom_A": "Cu 0.00 0.00 0.00; Al 1.48 -0.85 -1.68; Al -1.48 -0.85 -1.68; Al 0.00 1.70 -1.68; Pd 0.00 -3.31 -1.96; Pd 2.87 1.66 -1.96; Pd -2.87 1.66 -1.96"}}, "in_the_other_searches": {"PBEsol": {"lowest site": {"nearest_neighbours_A": "1 Al at 2.33, 1 Al at 2.39, 1 Pd at 2.48, 1 Al at 2.53, 1 Al at 2.63, 1 Al at 2.67", "size_of_the_adatom's_moment_muB": 0.0}, "saddle of the easiest hop": {"place": "a bridge", "nearest_neighbours_A": "2 Al at 2.31, 1 Al at 2.83, 1 Pd at 2.86", "size_of_the_adatom's_moment_muB": 0.0}}, "RPBE": {"lowest site": {"nearest_neighbours_A": "1 Al at 2.38, 1 Al at 2.42, 1 Pd at 2.53, 1 Al at 2.62, 1 Al at 2.78, 1 Al at 2.79", "size_of_the_adatom's_moment_muB": 0.0}, "saddle of the easiest hop": {"place": "0.2 Å from a bridge", "nearest_neighbours_A": "2 Al at 2.39", "size_of_the_adatom's_moment_muB": 0.0}}}, "clean_surface": {"work_function_eV": {"r²SCAN+rVV10": 4.14, "PBEsol": 4.11, "RPBE": 3.97}, "top_layer's_d_band_centre_from_the_Fermi_level_eV": {"r²SCAN+rVV10": {"Pd": -3.28}}}, "free_atom": {"moment_muB": {"r²SCAN+rVV10": 1.0, "PBEsol": 1.0, "RPBE": 1.0}}, "notes_on_the_results": {"doubts": ["PBEsol converged on a lower saddle than the one given, which the search's last paths don't include, so it may have missed a lower route.", "PBEsol converged on a lower minimum than the one given, which the search's last paths don't include, so it may have missed a lower site.", "RPBE converged on a lower saddle than the one given, which the search's last paths don't include, so it may have missed a lower route.", "RPBE converged on a lower minimum than the one given, which the search's last paths don't include, so it may have missed a lower site.", "The search met a structure in which the atom has gone beneath the surface, or displaced or reacted with its atoms, and which is 0.32 eV lower in r²SCAN+rVV10, 0.40 eV lower in PBEsol and 0.24 eV lower in RPBE. So any barriers are those of a metastable adatom. In r²SCAN+rVV10 that structure is the exchange's end.", "The separate search in RPBE gave a lower barrier for exchange with a surface atom. Its saddle isn't quite r²SCAN+rVV10's, so the difference may be a missed path's, and not the functional's.", "At the lowest site one of the slab's atoms has moved by 1.1 Å, so the adatom is partly embedded or the surface has buckled under it.", "At the lowest site an atom far from the adatom has moved by 0.4 Å, so its energy probably depends on the cell's size."]}, "run_times": ["r²SCAN+rVV10 relaxation of a bulk metal in the DFT code (1 atoms): 7 s on 8 vCPUs (AMD EPYC).", "r²SCAN+rVV10 relaxation of a clean slab (64 atoms): 115 s on 16 vCPUs (AMD EPYC).", "search for sites and paths on the learned potential PET-MAD-S v1.6.0 (65 atoms): 1,059 s on 8 vCPUs (Intel Xeon).", "r²SCAN+rVV10 single points that steer the search in the DFT code, 5 runs (65 atoms): 13 to 30 s each on one H100.", "search for sites and paths on the learned potential PET-MAD-S v1.6.0, corrected to the DFT points so far, 2 runs (65 atoms): 830 to 1,313 s each on 16 vCPUs (AMD EPYC).", "search for sites and paths on the learned potential PET-MAD-S v1.6.0, corrected to the DFT points so far, 20 runs (65 atoms): 456 to 2,550 s each on 8 vCPUs (AMD EPYC, Intel Xeon).", "r²SCAN+rVV10 points that settle a minimum, and its search for lower states, in the DFT code, 3 runs (65 atoms): 27 to 40 s each on one H100.", "r²SCAN+rVV10 points that settle a saddle, and its search for lower states, in the DFT code, 2 runs (65 atoms): 33 to 40 s each on one H100.", "r²SCAN+rVV10 single point of a clean slab, with the search for lower states, in the DFT code (64 atoms): 16 s on one H100.", "r²SCAN+rVV10 states of a free atom in the DFT code (1 atoms): 31 s on 8 vCPUs (AMD EPYC).", "r²SCAN+rVV10 single points for the adatom's vibrations in the DFT code, 2 runs (65 atoms): 17 to 26 s each on one H100.", "PBEsol relaxation of a bulk metal in the DFT code (1 atoms): 5 s on 8 vCPUs (AMD EPYC).", "PBEsol relaxation of a clean slab, 2 runs (64 atoms): 8 to 15 s each on one H100.", "PBEsol single point of a clean slab, with the search for lower states, in the DFT code (64 atoms): 16 s on one H100.", "PBEsol states of a free atom in the DFT code (1 atoms): 11 s on 8 vCPUs (AMD EPYC).", "PBEsol points that settle a minimum, and its search for lower states, in the DFT code, 7 runs (65 atoms): 27 to 42 s each on one H100.", "PBEsol points that settle a saddle, and its search for lower states, in the DFT code, 9 runs (65 atoms): 27 to 69 s each on one H100.", "search for sites and paths on the learned potential PET-OMAD-S v1.0.0, corrected to the DFT points so far (65 atoms): 1,257 s on 8 vCPUs (AMD EPYC).", "PBEsol single points that steer the search in the DFT code, 5 runs (65 atoms): 9 to 13 s each on one H100.", "RPBE relaxation of a bulk metal in the DFT code (1 atoms): 6 s on 8 vCPUs (AMD EPYC).", "RPBE relaxation of a clean slab, 2 runs (64 atoms): 11 to 14 s each on one H100.", "RPBE single point of a clean slab, with the search for lower states, in the DFT code (64 atoms): 15 s on one H100.", "RPBE states of a free atom in the DFT code (1 atoms): 11 s on 8 vCPUs (AMD EPYC).", "RPBE points that settle a minimum, and its search for lower states, in the DFT code, 7 runs (65 atoms): 25 to 45 s each on one H100.", "RPBE points that settle a saddle, and its search for lower states, in the DFT code, 10 runs (65 atoms): 29 to 53 s each on one H100.", "RPBE single points that steer the search in the DFT code, 7 runs (65 atoms): 9 to 19 s each on one H100."]}